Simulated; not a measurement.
{"series": "On the fivefold site of the (01-12) face of a trifluoride of corner-sharing octahedra, Hhfac hands one hfac to a metal atom, and leaves with one of the surface's halogen atoms", "what_changes": "the compound", "about": "These values are gathered from the members' own records, and the series may have further members that aren't given here. A pair of members is compared in the methods that have both. The methods disagree on it if two put it in opposite orders, each by more than any stated margin, and it's otherwise too close to tell if one is within that margin. Signs are counted likewise. A percentage is null where the mean size is within the margin. Agreement between methods doesn't show that they're right.", "quantities": [{"quantity": "the adsorption energy, in eV", "methods_and_checks": ["A model of a step in thermal atomic layer etching. Materials and reagents are varied systematically, so this pair needn't be a known or workable etch. A star marks what is bound to the surface. Each gas is the one written molecule, though some would condense or form dimers, as those of Al and Ga do strongly. Plane-wave PAW DFT on slabs in the DFT code, with no zero-point terms. A learned potential proposed the structures, r²SCAN+rVV10 converged them, and any other method is a single point on those. This sort missed our check against the temperatures at which chlorosilanes begin to exchange Cl for F on fluoride powders, which tests only an order. Over 14 cases, the path's highest point over the free reagent in r²SCAN+rVV10 put 16 of 22 like pairs (73%) in the measured order, where the mark was 75% and chance gives 50%. No other reagent or sort of surface was tested. Si(CH₃)₄, which doesn't react, lay above SiCl₄ on 5 of the 5 fluorides that have both values, where the mark was 5 of 6. No single step's measured barrier was found. RPBE has no dispersion term, so can put a state that dispersion binds, as it does a large adsorbed molecule, far too high. The methods' agreement is therefore also counted without it. A search with twice the effort and another seed led DFT to a highest saddle or a product over 0.1 eV lower in 8 of 28 repeated cases (by up to 1.19 eV), and to another sort of outcome in 3. On bare oxides alone, it found a lower one in 4 of 7. "], "members": [{"member": "AlF₃", "note": "F* + Hhfac → hfac* + HF. hfac is hexafluoroacetylacetonate.", "r²SCAN+rVV10": -1.89, "HSE06-D3(BJ)": -1.58, "rev-vdW-DF2": -1.52, "RPBE": -0.34, "ωB97M-V": -1.78}, {"member": "GaF₃", "note": "F* + Hhfac → hfac* + HF. hfac is hexafluoroacetylacetonate. Its own record lists a doubt.", "r²SCAN+rVV10": -1.72, "HSE06-D3(BJ)": -1.36, "rev-vdW-DF2": -1.29, "RPBE": -0.06, "ωB97M-V": -1.61}], "agreement": {"margin": 0.03, "all methods but RPBE": {"on_each_member's_sign": {"agree": 2, "disagree": 0}, "on_each_pair's_order": {"agree": 1, "disagree": 0}}, "all methods": {"on_each_member's_sign": {"agree": 2, "disagree": 0}, "on_each_pair's_order": {"agree": 1, "disagree": 0}}, "HSE06-D3(BJ) against r²SCAN+rVV10": {"on_each_member's_sign": {"agree": 2, "disagree": 0}, "on_each_pair's_order": {"agree": 1, "disagree": 0}, "mean_difference": 0.335, "mean_absolute_difference_as_percent_of_the_mean_size": 18.6, "mean_absolute_difference_in_changes_between_members_as_percent_of_their_mean_size": 29.4}, "rev-vdW-DF2 against r²SCAN+rVV10": {"on_each_member's_sign": {"agree": 2, "disagree": 0}, "on_each_pair's_order": {"agree": 1, "disagree": 0}, "mean_difference": 0.4, "mean_absolute_difference_as_percent_of_the_mean_size": 22.2, "mean_absolute_difference_in_changes_between_members_as_percent_of_their_mean_size": 35.3}, "ωB97M-V against r²SCAN+rVV10": {"on_each_member's_sign": {"agree": 2, "disagree": 0}, "on_each_pair's_order": {"agree": 1, "disagree": 0}, "mean_difference": 0.11, "mean_absolute_difference_as_percent_of_the_mean_size": 6.1, "mean_absolute_difference_in_changes_between_members_as_percent_of_their_mean_size": 0.0}, "RPBE against r²SCAN+rVV10": {"on_each_member's_sign": {"agree": 2, "disagree": 0}, "on_each_pair's_order": {"agree": 1, "disagree": 0}, "mean_difference": 1.6, "mean_absolute_difference_as_percent_of_the_mean_size": 88.9, "mean_absolute_difference_in_changes_between_members_as_percent_of_their_mean_size": 64.7}}}, {"quantity": "the reaction energy, in eV", "methods_and_checks": ["A model of a step in thermal atomic layer etching. Materials and reagents are varied systematically, so this pair needn't be a known or workable etch. A star marks what is bound to the surface. Each gas is the one written molecule, though some would condense or form dimers, as those of Al and Ga do strongly. Plane-wave PAW DFT on slabs in the DFT code, with no zero-point terms. A learned potential proposed the structures, r²SCAN+rVV10 converged them, and any other method is a single point on those. This sort missed our check against the temperatures at which chlorosilanes begin to exchange Cl for F on fluoride powders, which tests only an order. Over 14 cases, the path's highest point over the free reagent in r²SCAN+rVV10 put 16 of 22 like pairs (73%) in the measured order, where the mark was 75% and chance gives 50%. No other reagent or sort of surface was tested. Si(CH₃)₄, which doesn't react, lay above SiCl₄ on 5 of the 5 fluorides that have both values, where the mark was 5 of 6. No single step's measured barrier was found. RPBE has no dispersion term, so can put a state that dispersion binds, as it does a large adsorbed molecule, far too high. The methods' agreement is therefore also counted without it. A search with twice the effort and another seed led DFT to a highest saddle or a product over 0.1 eV lower in 8 of 28 repeated cases (by up to 1.19 eV), and to another sort of outcome in 3. On bare oxides alone, it found a lower one in 4 of 7. "], "members": [{"member": "AlF₃", "note": "F* + Hhfac → hfac* + HF. hfac is hexafluoroacetylacetonate.", "r²SCAN+rVV10": -1.24, "HSE06-D3(BJ)": -0.94, "rev-vdW-DF2": -0.86, "RPBE": 0.38, "ωB97M-V": -1.2}, {"member": "GaF₃", "note": "F* + Hhfac → hfac* + HF. hfac is hexafluoroacetylacetonate. Its own record lists a doubt.", "r²SCAN+rVV10": -1.08, "HSE06-D3(BJ)": -0.71, "rev-vdW-DF2": -0.61, "RPBE": 0.7, "ωB97M-V": -1.04}], "agreement": {"margin": 0.03, "all methods but RPBE": {"on_each_member's_sign": {"agree": 2, "disagree": 0}, "on_each_pair's_order": {"agree": 1, "disagree": 0}}, "all methods": {"on_each_member's_sign": {"agree": 0, "disagree": 2}, "on_each_pair's_order": {"agree": 1, "disagree": 0}}, "HSE06-D3(BJ) against r²SCAN+rVV10": {"on_each_member's_sign": {"agree": 2, "disagree": 0}, "on_each_pair's_order": {"agree": 1, "disagree": 0}, "mean_difference": 0.335, "mean_absolute_difference_as_percent_of_the_mean_size": 28.9, "mean_absolute_difference_in_changes_between_members_as_percent_of_their_mean_size": 43.8}, "rev-vdW-DF2 against r²SCAN+rVV10": {"on_each_member's_sign": {"agree": 2, "disagree": 0}, "on_each_pair's_order": {"agree": 1, "disagree": 0}, "mean_difference": 0.425, "mean_absolute_difference_as_percent_of_the_mean_size": 36.6, "mean_absolute_difference_in_changes_between_members_as_percent_of_their_mean_size": 56.3}, "ωB97M-V against r²SCAN+rVV10": {"on_each_member's_sign": {"agree": 2, "disagree": 0}, "on_each_pair's_order": {"agree": 1, "disagree": 0}, "mean_difference": 0.04, "mean_absolute_difference_as_percent_of_the_mean_size": 3.4, "mean_absolute_difference_in_changes_between_members_as_percent_of_their_mean_size": 0.0}, "RPBE against r²SCAN+rVV10": {"on_each_member's_sign": {"agree": 0, "disagree": 2}, "on_each_pair's_order": {"agree": 1, "disagree": 0}, "mean_difference": 1.7, "mean_absolute_difference_as_percent_of_the_mean_size": 146.6, "mean_absolute_difference_in_changes_between_members_as_percent_of_their_mean_size": 100.0}}}]}